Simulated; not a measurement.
{"formula": "IrI2Cl", "space_group": "C2/m", "property": "Mössbauer parameters", "of": {"nucleus": "193Ir"}, "method": {"name": "r²SCAN+rVV10", "program": "dft", "known_error": "These runs use's own PAW data, which differ from the ground state's."}, "notes": ["Spin–orbit coupling is left out, which can move the gradients at and beside Ir and I. In our tests it moved some heavy elements' by next to nothing, and Bi's in Bi₂Se₃ by over half.", "The remaining notes are on the crystal's structure and ground state.", "In our tests on compounds of Rh, Ir, Pd, Pt or Au with oxygen or a halogen, the gap in r²SCAN+rVV10 was typically 30 to 50% narrower than HSE06's, which may itself be too wide."], "structure": {"cell": {"a": 6.719, "b": 11.167, "c": 6.713, "beta": 108.14}, "sites": [["Ir", "4g", 0, 0.1611, 0], ["I", "8j", 0.2437, 0.3261, 0.2325], ["Cl", "4i", 0.1987, 0, 0.2074]], "relaxed_in": "r²SCAN+rVV10", "starting_structure": "a calculated one, made by putting other elements into a structure from the Materials Project or the Crystallography Open Database and relaxing it with the learned potential PET-OMat"}, "values": {"sites": {"Ir": {"isomer_shift_mm_per_s": -1.56, "quadrupole_splitting_mm_per_s": 0.68, "Vzz_1e21_V_per_m2": 4.22, "asymmetry": 0.49, "Vzz_axis": "at 51° to its shortest bond (to Cl)"}}}, "ground_state": {"method": "r²SCAN+rVV10", "program": "dft", "energy_above_hull_meV_per_atom": 18, "magnetic_order": "none"}, "notes_on_the_results": {"notes": ["The parameters are for atoms at rest. Velocities are for the γ ray of 73 keV. The splitting has the sign of eQVzz, for the ground level's tabulated quadrupole moment Q of +751 mb (Stone, IAEA, INDC(NDS)-0833, 2021).", "By Löwdin's projections in the DFT code, Ir's d orbitals hold 7.92 electrons, and dxy + dx²−y² − (dxz + dyz)/2 − dz² is +0.02, with z along the axis of Vzz. These counts move charge from anions to cations, so they compare only between sites with like neighbours, and to about 0.03 electron. A positive imbalance makes Vzz more positive, but uneven p orbitals, which aren't counted, often outweigh it.", "The isomer shift is against Ir metal, from the density at the nucleus by a straight line that is fitted to the measured shifts of 7 sites. So few sites make the known error itself unsure, and five of them are complex ions, which we calculated in salts of our own choice."]}, "run_times": {"this_property": ["r²SCAN+rVV10 single point with electric field gradients (8 atoms, 180 k-points): 21 s on 4 vCPUs (Intel Xeon).", "r²SCAN+rVV10 single point (8 atoms, 180 k-points): 44 s on 4 vCPUs (Intel Xeon).", "Together these used 4.3 vCPU-minutes."]}}